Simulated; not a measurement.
{"formula": "Co5PdS8", "space_group": "F-43m", "property": "Bader charges", "method": {"name": "r²SCAN, with Bader's analysis of the density", "program": "our DFT code", "known_error": "In our tests on over 100 crystals, our DFT code's and VASP's mean charges of an element differed by 0.01 e in the median, and by about 0.3 e at most, in perchlorates, where our DFT code's match a calculation with all the electrons."}, "notes": ["Sites are numbered by element in the order of the structure's list, and are given only where an element's atoms differ by 0.05 e or more.", "A Bader charge is not an oxidation state: in a salt it's usually smaller, and in an alloy it also counts how the atoms share the space.", "Our own script averages the atoms' charges, and gives any maximum of the density on a bond between two like atoms of a non-metal or metalloid to those atoms.", "Electrons between the atoms, as in an electride, count as an atom's unless the density has a maximum there.", "The remaining notes are on the crystal's structure and ground state.", "Without a U, r²SCAN can turn an insulating sulfide or selenide with moments into a metal, as r²SCAN did GaV₄S₈ in our tests, though most such metals had no gap in HSE06 either.", "r²SCAN can give a metal moments that are too large, or that the real one lacks, and can choose the wrong order."], "values": {"mean_charges_e": {"Co": 0.79, "Pd": 0.31, "S": -0.53}, "charges_of_unlike_sites_e": {"Co1": 0.83, "Co2": 0.78, "S1": -0.45, "S2": -0.61}, "mean_basin_volumes_Å3": {"Co": 9.8, "Pd": 18.8, "S": 18.2}}, "structure": {"cell": {"a": 9.485}, "sites": [["Co", "4a", 0, 0, 0], ["Co", "16e", 0.6246, 0.6246, 0.6246], ["Pd", "4c", 0.25, 0.25, 0.25], ["S", "16e", 0.3906, 0.3906, 0.3906], ["S", "16e", 0.8641, 0.8641, 0.8641]], "relaxed_in": "r²SCAN", "starting_structure": "a calculated one from the Alexandria database"}, "ground_state": {"method": "r²SCAN", "program": "our DFT code", "energy_above_hull_meV_per_atom": 27, "magnetic_order": "ferromagnetic"}, "run_times": {"this_property": ["Our DFT code, r²SCAN single point with Bader charges (14 atoms, 8×8×8 k-mesh, spin-polarised): 27 s on 16 vCPUs (AMD EPYC)."]}}